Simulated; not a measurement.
{"formula": "Ce4PaS10", "space_group": "I4/m", "property": "band gap", "method": {"name": "HSE06, without phonons or spin–orbit coupling", "program": "dft", "known_error": "We have no test on such magnets, and in our tests on 44 magnetic insulators of 3d metals HSE06 missed the measured gap by 0.7 eV on average."}, "notes": ["The least direct gap is taken within one spin.", "Spin–orbit coupling, which is left out, splits the 5f bands of protactinium, and may change this gap markedly.", "HSE06's band edges were sought on its k-mesh, at points where the ground state's bands lie at or near their edges, and where its own levels pointed to a narrower gap. So a place that symmetry doesn't fix is usually taken from those bands, and is only rough.", "HSE06 with spin–orbit coupling isn't set up here for magnets.", "Coordinates of k are in the reciprocal axes of the conventional cell.", "The remaining notes are on the crystal's structure and ground state.", "Few compounds of Pa have been made, so a missing competing phase is likelier than usual.", "r²SCAN leaves the 4f electron of trivalent Ce at the Fermi level, which can make an insulator a metal. A partly filled 4f shell has several states in r²SCAN, and a calculation can end in one that is up to 0.1 eV per atom above the lowest.", "r²SCAN can give a metal moments that are too large, or that the real one lacks, and can choose the wrong order."], "caution": "The crystal's structure or ground state is in some doubt; see the notes after the results.", "values": {"band_gap_eV": 1.08, "gap_type": "indirect, but nearly direct", "valence_top_at": "near k = (0, 0, 0.4)", "conduction_bottom_at": "zone-boundary point k = (0.5, 0, 0.5)", "least_direct_gap_eV": 1.1, "least_direct_gap_at": "zone-boundary point k = (0.5, 0, 0.5)", "band_gap_with_spin_orbit_eV": null, "sizes_of_the_largest_moments_within_atomic_spheres_μB": {"Ce": 0.96}}, "structure": {"cell": {"a": 10.365, "c": 6.571}, "sites": [["Ce", "8h", 0.1993, 0.4011, 0], ["Pa", "2a", 0, 0, 0], ["S", "4d", 0, 0.5, 0.25], ["S", "16i", 0.0991, 0.195, 0.2443]], "relaxed_in": "r²SCAN", "starting_structure": "a calculated one from the Alexandria database"}, "ground_state": {"method": "r²SCAN", "program": "dft", "energy_above_hull_meV_per_atom": 18, "band_gap_eV": 0.0, "band_gap_with_spin_orbit_eV": 0.0, "magnetic_order": "ferromagnetic"}, "notes_on_the_results": {"notes": ["Both edges belong to the majority spin.", "The structure was relaxed as a metal's, since r²SCAN leaves it no gap.", "The remaining notes are on the crystal's structure and ground state.", "In its magnetic order, a distortion shifts atoms by up to 0.02 Å, which is averaged out in the structure that is given.", "The ground state's Fermi level lies less than 0.1 eV above a gap of about 0.8 eV, with 1 electron between them for every 15 atoms."]}, "run_times": {"this_property": ["HSE06 single point with band energies, with its SCF unconverged, 2 runs (15 atoms, 45 k-points, spin-polarised): 2.1 min (bands at 7 k-points) and 2.5 min (bands at 8 k-points) on 16 vCPUs (Intel Xeon).", "HSE06 single point with band energies, 2 runs (15 atoms, 45 k-points, spin-polarised): 81 min (bands at 7 k-points) and 90 min (bands at 8 k-points) on 16 vCPUs (Intel Xeon).", "Together these used 47 vCPU-hours."]}}